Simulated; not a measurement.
{"material": "amorphous SiO₂/largely crystalline HfO₂ with an oxide layer of 75% Ta and 25% Al", "family": "dipole layers between amorphous silica and largely crystalline hafnia", "design": {"dopant": "Al", "codopant": "Ta", "share": 75}, "added_cations_1e14_per_cm2": {"Al": 1.81, "Ta": 5.44}, "method": "Learned potentials made this structure. NEP89 quenched the two films, and PET-MAD relaxed them, and then, with every mass set to 25 u, melted the middle of the stack at 5000 K, held it at 3200 K for 4.5 ps, cooled it to 1400 K in 9 ps and then to 100 K, and relaxed it. r²SCAN at 500 eV (PAW, Γ point, dipole correction) then relaxed it for up to 12 steps, towards 0.12 eV/Å. Atoms tagged 0 stayed where the potentials put them, and those tagged 2 moved as one body. The undoped stacks' and crystalline oxides' values were calculated beforehand in the DFT code, with the same PAW files. A threshold shift is the vacuum step of a blank, which is the same stack with a layer of HfO₂, less this stack's.", "check_against_measurements": "This method missed its check: for six elements, differences between mean shifts were 0.32 V off, where 0.25 was allowed and predicting no change gives 0.44. That supports a large change's direction, and not its size. The other quantities are unchecked. Measured with Al alone, in other stacks: +40 mV for each 10¹⁴/cm² (Suarez-Segovia et al., IEEE Electron Device Letters), and +0.12 V for 0.56 nm of its oxide (Zheng et al., IEEE Transactions on Electron Devices, 2022).", "limits": "There is no silicon channel, gate metal or fixed charge, and the layer was put at the interface by hand. The potentials have no explicit long-range electrostatics. PET-MAD's energies favour large dipoles more than r²SCAN's do, so it probably exaggerates differences between layers. The slab's free faces can set its gap. The melt's height is fixed by an assumed volume for each oxide, which the added thickness mostly repeats.", "note": "This is one small glass. Its step scatters from glass to glass by 0.6 to 1.2 V, depending on the layer, so only the mean of many is a prediction. A state's shares are as the DFT code divides it among the atoms, and another division would give other shares.", "zero_of_the_shifts": "The blank only adds HfO₂ to HfO₂, which should shift nothing, yet its vacuum step lies 0.26 ± 0.05 V from that of the stack with no layer, for an unknown cause. So the zero of these shifts is unsure by about that much, and those from the blank were mostly more negative than the measured ones.", "threshold_shift_of_all_cells_V": {"mean": 0.017, "standard_error": 0.079, "cells": 126, "mean_from_the_stack_with_no_layer": 0.278}, "r2SCAN": {"vacuum_step_hafnia_less_silica_eV": -0.675, "slab_gap_eV": 3.556, "highest_filled_state_shares": {"O": 0.95, "Si": 0.0, "Hf": 0.05, "Ta": 0.0, "Al": 0.0}, "lowest_empty_state_shares": {"O": 0.33, "Si": 0.01, "Hf": 0.0, "Ta": 0.64, "Al": 0.01}, "threshold_shift_V": -0.874, "largest_force_left_eV_per_angstrom": 0.04, "dopants": {"Al": {"effective_coordination_number": 3.97, "oxygen_bond_angstrom": 1.779, "share_of_its_oxygens_on_Si": 0.14, "share_of_its_oxygens_on_Hf": 0.57}, "Ta": {"effective_coordination_number": 4.42, "oxygen_bond_angstrom": 1.913, "share_of_its_oxygens_on_Si": 0.36, "share_of_its_oxygens_on_Hf": 0.27}}, "Si_O_Si_bridges": 43, "oxygens_on_one_Si": 10, "O_O_bonds": 0}, "structure_from_the_learned_potentials": {"cell_angstrom": [10.5, 10.5, 30.0], "elements": "O O Si O O O O O O O Si O O O Si Si O O Si Si O O Si Si O O Si O Si Si O Si Si Si Si Si O Si Si O Si O Si O O O O O Si O O O O O O Si O O O O O O O Si O O Si O O O O O Hf O O Hf O O O O O Hf Hf Hf O Hf O O O O Hf O O O Hf O O Hf Hf O O O O O O O Hf O O O Hf Hf Hf O O O O O O O O Hf O O O Hf Hf Hf O Hf O Hf O O Hf O O O O Hf Hf Hf O O O Ta O O O Ta O O O O O Al Ta O O O Ta O O O O O Ta O Ta Al", "tags": "01011101001011010000100101111100011100000000010100001111011111011111100021121221221111222221221111221121121221112112212122112112122221121122122111111111111111111111111111", "positions_angstrom": [[8.918, 8.432, 8.614], [3.063, 0.187, 12.462], [9.775, 1.052, 7.38], [7.959, 10.202, 10.423], [8.61, 0.813, 17.033], [5.555, 0.595, 11.307], [4.837, 8.443, 8.212], [9.68, 7.062, 13.23], [6.283, 1.078, 8.828], [0.777, 1.049, 6.793], [5.59, 7.444, 11.333], [5.702, 6.305, 5.784], [0.661, 0.338, 11.365], [4.697, 6.74, 10.177], [7.134, 6.383, 6.656], [1.443, 0.218, 12.806], [3.78, 4.45, 5.529], [2.109, 9.531, 5.668], [1.842, 8.138, 6.51], [5.511, 2.351, 8.182], [1.094, 9.294, 13.573], [2.535, 3.349, 7.482], [4.111, 5.93, 6.18], [8.759, 3.544, 10.699], [6.579, 3.515, 7.96], [4.662, 3.4, 16.335], [0.4, 1.461, 10.22], [3.264, 5.554, 12.274], [4.883, 10.448, 15.799], [8.297, 8.613, 10.096], [4.159, 5.885, 7.803], [8.142, 3.76, 7.682], [2.794, 3.078, 9.052], [0.972, 3.128, 14.004], [1.972, 4.872, 11.545], [9.767, 6.373, 11.747], [8.94, 2.442, 7.081], [2.239, 0.499, 6.366], [9.228, 8.556, 7.024], [8.087, 7.658, 6.254], [5.133, 6.892, 8.647], [8.111, 5.044, 6.656], [3.501, 2.99, 6.218], [4.367, 2.756, 9.251], [4.866, 2.257, 6.708], [10.137, 2.724, 10.908], [2.849, 6.98, 5.861], [4.995, 3.93, 13.493], [3.508, 9.333, 8.542], [3.264, 0.193, 7.648], [6.653, 6.576, 8.198], [2.259, 8.384, 8.078], [6.885, 7.941, 10.538], [0.798, 5.982, 11.365], [1.423, 3.763, 12.578], [4.248, 10.12, 11.505], [0.204, 7.961, 6.566], [2.406, 4.302, 10.083], [7.556, 2.383, 10.874], [5.846, 6.243, 12.385], [4.842, 8.688, 12.078], [0.954, 1.493, 13.721], [8.663, 4.085, 9.192], [6.874, 0.94, 10.38], [3.548, 9.78, 10.079], [9.354, 7.676, 10.882], [4.612, 5.476, 13.142], [1.832, 1.879, 9.582], [8.864, 4.955, 11.596], [9.102, 10.183, 6.771], [2.8, 1.732, 5.436], [9.939, 0.973, 9.0], [10.317, 7.945, 24.138], [4.956, 7.836, 20.403], [10.284, 2.133, 18.984], [6.817, 2.697, 24.14], [1.665, 2.54, 20.597], [1.57, 3.99, 24.512], [3.317, 1.222, 22.751], [7.324, 6.694, 15.178], [10.315, 9.196, 22.554], [3.317, 2.696, 24.138], [5.207, 1.103, 19.145], [10.341, 8.844, 20.491], [8.673, 7.726, 20.667], [8.565, 6.151, 19.182], [8.567, 1.551, 24.564], [3.317, 6.473, 22.752], [6.818, 6.472, 22.752], [8.565, 9.24, 24.512], [8.567, 5.36, 23.04], [8.662, 10.294, 20.853], [10.318, 6.474, 22.748], [1.566, 1.549, 24.562], [1.556, 1.157, 19.083], [3.509, 5.183, 19.09], [5.082, 2.548, 20.679], [10.335, 3.562, 20.499], [3.317, 7.946, 24.139], [5.066, 1.55, 24.564], [10.286, 7.458, 18.628], [1.552, 7.709, 20.576], [10.316, 1.223, 22.752], [10.353, 10.046, 18.764], [3.411, 2.382, 18.752], [5.068, 6.8, 24.564], [5.235, 6.275, 19.147], [6.816, 9.195, 22.556], [10.316, 3.947, 22.558], [2.947, 10.095, 18.598], [6.884, 8.844, 20.41], [8.53, 1.07, 19.162], [6.818, 7.945, 24.139], [1.658, 5.05, 20.892], [1.694, 1.659, 17.074], [5.063, 3.991, 24.513], [8.563, 3.992, 24.514], [5.227, 6.732, 17.102], [6.817, 1.223, 22.752], [6.857, 2.249, 18.891], [8.569, 6.799, 24.564], [5.067, 0.11, 23.039], [10.322, 5.017, 19.173], [4.866, 10.346, 20.766], [3.317, 3.946, 22.554], [3.406, 3.714, 20.479], [6.832, 3.641, 20.479], [1.566, 0.11, 23.037], [5.153, 5.097, 20.952], [5.067, 5.36, 23.04], [5.066, 9.24, 24.512], [8.565, 0.111, 23.039], [6.816, 3.945, 22.556], [1.561, 10.318, 20.831], [3.195, 8.933, 20.342], [1.565, 9.24, 24.51], [1.768, 4.618, 17.478], [8.554, 2.511, 20.716], [3.317, 9.194, 22.555], [10.317, 2.696, 24.14], [1.589, 6.077, 19.09], [1.566, 5.36, 23.04], [1.566, 6.8, 24.564], [1.124, 8.833, 16.377], [7.17, 1.482, 14.751], [5.686, 7.421, 15.535], [5.097, 0.642, 17.198], [4.684, 1.128, 14.728], [6.99, 7.485, 18.898], [10.249, 8.344, 14.596], [2.899, 7.615, 18.402], [3.942, 9.095, 15.925], [9.087, 9.847, 14.071], [8.503, 5.05, 20.917], [10.112, 3.86, 14.624], [2.708, 8.905, 17.212], [8.023, 0.012, 15.51], [2.204, 3.398, 15.023], [10.196, 6.632, 15.527], [6.856, 10.242, 19.039], [2.707, 3.196, 16.845], [6.285, 9.458, 15.469], [8.71, 5.194, 17.196], [7.232, 4.053, 15.106], [6.795, 4.986, 18.981], [9.042, 8.811, 16.239], [8.855, 5.208, 15.441], [4.48, 6.427, 14.474], [5.749, 2.901, 14.907], [10.258, 8.798, 17.495]]}, "structure_after_r2SCAN": {"cell_angstrom": [10.5, 10.5, 30.0], "elements": "O O Si O O O O O O O Si O O O Si Si O O Si Si O O Si Si O O Si O Si Si O Si Si Si Si Si O Si Si O Si O Si O O O O O Si O O O O O O Si O O O O O O O Si O O Si O O O O O Hf O O Hf O O O O O Hf Hf Hf O Hf O O O O Hf O O O Hf O O Hf Hf O O O O O O O Hf O O O Hf Hf Hf O O O O O O O O Hf O O O Hf Hf Hf O Hf O Hf O O Hf O O O O Hf Hf Hf O O O Ta O O O Ta O O O O O Al Ta O O O Ta O O O O O Ta O Ta Al", "tags": "01011101001011010000100101111100011100000000010100001111011111011111100021121221221111222221221111221121121221112112212122112112122221121122122111111111111111111111111111", "positions_angstrom": [[8.918, 8.432, 8.614], [3.159, 0.141, 12.424], [9.775, 1.052, 7.38], [7.999, 10.147, 10.415], [9.003, 0.468, 16.951], [5.626, 0.524, 11.304], [4.837, 8.443, 8.212], [9.711, 6.946, 13.192], [6.283, 1.078, 8.828], [0.777, 1.049, 6.793], [5.654, 7.357, 11.346], [5.702, 6.305, 5.784], [0.738, 0.221, 11.281], [4.736, 6.71, 10.18], [7.134, 6.383, 6.656], [1.547, 0.033, 12.708], [3.78, 4.45, 5.529], [2.109, 9.531, 5.668], [1.842, 8.138, 6.51], [5.511, 2.351, 8.182], [1.318, 9.052, 13.396], [2.535, 3.349, 7.482], [4.111, 5.93, 6.18], [8.796, 3.484, 10.682], [6.579, 3.515, 7.96], [5.016, 3.019, 16.181], [0.438, 1.407, 10.21], [3.412, 5.35, 12.301], [5.253, 10.084, 15.642], [8.356, 8.55, 10.117], [4.159, 5.885, 7.803], [8.142, 3.76, 7.682], [2.794, 3.078, 9.052], [1.201, 2.856, 13.932], [2.08, 4.748, 11.574], [9.843, 6.276, 11.72], [8.94, 2.442, 7.081], [2.239, 0.499, 6.366], [9.228, 8.556, 7.024], [8.087, 7.658, 6.254], [5.133, 6.892, 8.647], [8.111, 5.044, 6.656], [3.501, 2.99, 6.218], [4.367, 2.756, 9.251], [4.866, 2.257, 6.708], [10.169, 2.661, 10.906], [2.849, 6.98, 5.861], [5.272, 3.666, 13.328], [3.508, 9.333, 8.542], [3.264, 0.193, 7.648], [6.653, 6.576, 8.198], [2.259, 8.384, 8.078], [6.964, 7.863, 10.58], [0.896, 5.86, 11.474], [1.616, 3.524, 12.509], [4.334, 10.042, 11.497], [0.204, 7.961, 6.566], [2.428, 4.31, 10.05], [7.594, 2.33, 10.858], [5.946, 6.123, 12.346], [4.908, 8.607, 12.076], [1.027, 1.249, 13.657], [8.663, 4.085, 9.192], [6.918, 0.89, 10.36], [3.596, 9.741, 10.08], [9.452, 7.574, 10.824], [4.803, 5.21, 13.1], [1.85, 1.865, 9.567], [8.924, 4.88, 11.586], [9.102, 10.183, 6.771], [2.8, 1.732, 5.436], [9.939, 0.973, 9.0], [10.753, 7.344, 24.021], [5.35, 7.264, 20.273], [10.714, 1.607, 18.876], [7.253, 2.096, 24.023], [2.102, 1.986, 20.484], [2.006, 3.389, 24.395], [3.753, 0.62, 22.634], [7.61, 6.363, 15.096], [10.751, 8.595, 22.437], [3.753, 2.094, 24.021], [5.6, 0.548, 19.035], [10.754, 8.291, 20.373], [9.1, 7.168, 20.572], [8.992, 5.625, 19.103], [9.003, 0.95, 24.447], [3.753, 5.871, 22.635], [7.254, 5.87, 22.635], [9.001, 8.639, 24.395], [9.003, 4.758, 22.922], [9.078, 9.722, 20.727], [10.754, 5.873, 22.631], [2.002, 0.948, 24.445], [1.979, 0.634, 18.973], [3.922, 4.724, 18.988], [5.476, 1.972, 20.56], [10.762, 3.026, 20.377], [3.753, 7.344, 24.022], [5.503, 0.948, 24.447], [10.677, 6.957, 18.493], [1.964, 7.146, 20.482], [10.752, 0.622, 22.635], [10.787, 9.531, 18.651], [3.83, 1.896, 18.611], [5.504, 6.198, 24.447], [5.698, 5.71, 19.044], [7.252, 8.594, 22.439], [10.752, 3.345, 22.441], [3.47, 9.62, 18.501], [7.285, 8.314, 20.292], [8.944, 0.55, 19.069], [7.254, 7.343, 24.022], [2.071, 4.482, 20.762], [2.137, 1.084, 16.938], [5.499, 3.389, 24.396], [9.0, 3.39, 24.397], [5.57, 6.415, 17.062], [7.253, 0.621, 22.635], [7.255, 1.696, 18.805], [9.005, 6.198, 24.447], [5.503, -0.492, 22.922], [10.73, 4.498, 19.05], [5.332, 9.753, 20.658], [3.753, 3.344, 22.437], [3.824, 3.185, 20.342], [7.249, 3.07, 20.367], [2.002, -0.491, 22.92], [5.591, 4.513, 20.824], [5.503, 4.759, 22.923], [5.502, 8.638, 24.395], [9.002, -0.49, 22.922], [7.253, 3.343, 22.439], [1.993, 9.756, 20.702], [3.607, 8.371, 20.228], [2.001, 8.639, 24.393], [2.163, 4.033, 17.421], [8.982, 1.95, 20.607], [3.753, 8.593, 22.438], [10.753, 2.094, 24.023], [1.997, 5.558, 18.97], [2.002, 4.759, 22.923], [2.002, 6.198, 24.447], [1.502, 8.442, 16.238], [7.481, 1.162, 14.667], [5.965, 7.08, 15.473], [5.55, 0.261, 17.034], [4.994, 0.756, 14.576], [7.411, 6.944, 18.812], [10.556, 8.086, 14.518], [3.161, 7.164, 18.242], [4.315, 8.72, 15.808], [9.416, 9.627, 14.022], [8.937, 4.47, 20.806], [10.371, 3.6, 14.54], [3.083, 8.485, 17.092], [8.34, -0.293, 15.448], [2.481, 2.996, 14.915], [10.544, 6.309, 15.354], [7.268, 9.694, 18.891], [3.089, 2.664, 16.698], [6.636, 9.095, 15.315], [9.074, 4.848, 17.064], [7.517, 3.741, 14.945], [7.243, 4.426, 18.862], [9.402, 8.475, 16.152], [9.145, 4.946, 15.314], [4.72, 6.028, 14.514], [6.067, 2.582, 14.719], [10.655, 8.306, 17.376]]}, "run_times": ["melt and quench of 2 cells with the learned potential PET-MAD, 64 runs (170 atoms): 2,696 to 5,265 s each on 4 vCPUs (AMD EPYC, Intel Xeon).", "r²SCAN relaxation, 128 runs (170 atoms): 122 to 1,030 s each on 16 vCPUs (AMD EPYC, Intel Xeon).", "HSE06 single point, 4 runs (170 atoms): 577 to 1,175 s each on 16 vCPUs (Intel Xeon)."]}